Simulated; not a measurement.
{"formula": "BaGeO3", "space_group": "P2_12_12_1", "property": "point defect", "of": {"defect": "Tm on Ba's site"}, "method": {"name": "r²SCAN supercell at one k-point, searched from several starting structures in PBEsol, corrected for its size, and set against HSE06's band edges, with the 4f electrons of Tm held in the core, as many as Tm³⁺ has", "program": "VASP 6.6.1, with our DFT code for the band edges and the permittivity, and pydefect 0.10.1 for the correction", "known_error": "This sort of defect wasn't checked systematically, but donors' levels deeper than 0.1 eV were 0.4 eV from measured ones on average, and anion vacancies' 0.6 eV; any level at which the 4f shell of Tm gains or loses an electron is missing, and so is any charge that needs one; formation energies were 0.5 eV off for Schottky and Frenkel pairs, nearly all in halides, and a like calculation of neutral oxygen vacancies was 0.8 eV off."}, "notes": ["Charges from +1 to −1 were calculated, in a supercell of 80 atoms whose images lie 10.9 Å apart. There, at one mean-value k-point, away from Γ, VASP relaxed nine defect structures with PBEsol, and then, with r²SCAN, the best at each charge that the defect held. A relaxation stops, often at its first step in the second functional, once it is predicted to gain under 4 meV more in the first or 8 meV in the second, and that gain is counted. One that runs out of steps may have up to 50 meV left. The size correction (after Kumagai and Oba) uses a static permittivity of 10.2 to 11.7 by axis.", "The remaining notes are on the crystal's structure and ground state.", "A real form can lie above another if it is made at high pressure or temperature. DFT can also misrank two forms, as r²SCAN puts rutile above anatase, and hcp Co above bcc.", "The gap in r²SCAN is typically 20 to 30% too narrow, by our tests."], "caution": "Some of these results are doubtful; see the notes after them.", "structure": {"cell": {"a": 4.625, "b": 5.735, "c": 12.875}, "sites": [["Ba", "4a", 0.2237, 0.1828, 0.3606], ["Ge", "4a", 0.1742, 0.8074, 0.5762], ["O", "4a", 0.2099, 0.2865, 0.9492], ["O", "4a", 0.2368, 0.1026, 0.5884], ["O", "4a", 0.2443, 0.6156, 0.6757]], "relaxed_in": "r²SCAN", "starting_structure": "a calculated one from the Materials Project"}, "values": {"host_band_gap_eV": 5.49, "stable_charges": [1, -1], "transition_levels": [{"charges": "+1/-1", "above_valence_band_eV": 4.07, "below_conduction_band_eV": 1.42}], "formation_energy_with_fermi_level_at_valence_band_top_eV": {"+1": -2.14, "-1": 6.0}, "formation_energy_with_fermi_level_in_mid_gap_eV": 0.61, "growth_for_these_energies": {"favours_the_defect": "most", "chemical_potentials_from_elements_at_0_K_eV": {"Tm": -5.81, "Ba": -3.66}, "in_equilibrium_with": ["elemental Ge", "solid Ba₂GeO₄ from the Materials Project", "solid Tm₂Ge₂O₇ (structure by analogy)"]}}, "ground_state": {"method": "r²SCAN", "program": "our DFT code", "energy_above_hull_meV_per_atom": 15, "magnetic_order": "none"}, "notes_on_the_results": {"notes": ["Aligned by the mean electrostatic potential, HSE06's valence-band top lies 0.80 eV below r²SCAN's, and its conduction-band bottom 0.34 eV above r²SCAN's, whose gap is 4.35 eV with the supercell's settings. Unless it is said below, a deep level stays put while those edges move, so its depth changes by that edge's shift.", "The level (+1/−1) takes more than one electron at once (negative U), and there the charge 0 lies 0.17 eV higher with its electron self-trapped (and its self-interaction taken out).", "At a charge of +1, it has 6 O at 2.15 to 2.55 Å, where Ba had 7 O at 2.65 to 2.99 Å (of which 1 O is now 3.51 Å away), and lies 0.3 Å off the site. At a charge of −1, it has 6 O at 2.09 to 2.42 Å, where Ba had 7 O at 2.65 to 2.99 Å (of which 1 O is now 4.03 Å away), and lies 0.4 Å off the site, and one O atom has moved 2.1 Å off its site.", "The following capture's numbers are only for information, and aren't settled, since one of its two states is never stable. At a charge of 0 the defect can capture a hole from the valence-band top, which frees 4.24 eV. The atoms then move, by 6.4 amu^½ Å in mass-weighted distance, and give 2.24 eV to phonons, so the emission peaks at 2.00 eV. Of that relaxation, 0.35 eV is the correction for the cell's size, mostly for the ions' polarisation beyond it. The motion and its forces are only those within the cell. By the forces that set off that motion, the phonons' mean energy is 49 meV, and so the Huang–Rhys factor is 46. That makes the band 0.78 eV wide at half its height in the cold, and 0.91 eV at 300 K. The two states' parabolas cross 0.45 eV up, which is the classical barrier to capture without light. Any error in HSE06's gap passes into these energies. This capture is at the level (+1/0), 4.24 eV above the valence-band top and 1.25 eV below the conduction-band bottom. That isn't among the levels above, since the state at a charge of 0 misses being stable by 0.17 eV where it comes nearest. In that state the electron traps itself. 32% of its orbital is on one Ge, with 48% in all on two O nearby. The Ge's 4 bonds to O, of 1.73 to 1.84 Å, lengthen by between 0.07 and 0.18 Å. The Ge moves 0.31 Å relative to those neighbours.", "The 4f electrons of Tm are held in the core, so any band edge, level or trapping that they would bring is left out. At a charge of −1 the extra electrons spread widely from each of the search's usual starting structures that settled in PBEsol, whose conduction band lies too low. So four distorted starting structures were relaxed again at a k-point where that band lies 0.68 eV higher. The lowest structure that kept those electrons localised was relaxed in r²SCAN at the usual k-point, and kept them there too.", "With the Fermi level at the valence-band top, the formation energy is 2.10 eV at a charge of 0. By these runs that charge is never stable.", "O₂ is taken as no richer than at 1000 K and 1 bar, and all else is at 0 K. With the Fermi level less than 2.14 eV above the valence-band top its energy is below zero, so it would form until it had pushed the Fermi level back.", "This Tm has its usual valence at a charge of +1, so at −1 the last electrons may be trapped on the host's atoms beside it. Places off the site weren't searched at a charge of +1, and so small an ion may lie lower at one. Only the nearest neighbours are listed, so longer bonds may be left out. HSE06 often makes so wide a gap too narrow, by a few tenths of an eV or, in the widest, by over 2 eV, so levels may lie further from one edge or both than is given, and one just inside the true gap may be missed. The edges' error also passes into the formation energies of charged states, and of those with a shallow or localised carrier.", "The remaining notes are on the crystal's structure and ground state.", "The crystal lies 15 meV per atom above another structure of this formula, one from OQMD in space group C2/c."]}, "run_times": {"this_property": ["Our DFT code, r²SCAN single point (20 atoms, 24 k-points): 19 s on 4 vCPUs (Intel Xeon 6975P-C).", "Our DFT code, HSE06 single point with band energies (20 atoms, 18 k-points, bands at 2 k-points): 2.7 min on 16 vCPUs (Intel Xeon).", "Our DFT code, r²SCAN single point with band energies (20 atoms, 64 k-points, bands at 4 k-points): 25 s on 4 vCPUs (Intel Xeon 6975P-C).", "Our DFT code, r²SCAN DFPT Γ-point phonons, permittivity and Born charges with their ground state (20 atoms, 24 k-points, further k-points of its own for the field's response): 7.3 min on 4 vCPUs (Intel Xeon Platinum 8259CL).", "pydefect, finite-size charge corrections, 16 runs: 2 to 4 s each on 4 vCPUs (AMD EPYC), summing to 42 s.", "Its runs, timed or not, include those on the perfect crystal, and any on an element, but not those behind its hull of competing phases."]}}